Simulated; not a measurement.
{"formula": "PbBiO(PO4)", "space_group": "P-1", "property": "infrared spectrum", "method": {"name": "r²SCAN, from the harmonic vibrations at Γ and the Born charges", "program": "dft", "known_error": "In our tests of r²SCAN on 200 measured infrared and Raman lines of 41 crystals, half of the frequencies were within 1.6% and nine in ten within 7%, soft ones worst, but no intensity was compared with a measurement."}, "notes": ["By symmetry, the optical modes are 24Ag, seen in Raman spectra alone; and 21Au, seen in infrared spectra alone.", "Only a few kinds of bond are examined in naming a mode's motion, so it may also stretch others.", "The lines are at their harmonic, transverse frequencies. Stability away from Γ wasn't calculated. Intensities are areas, averaged over directions and for a mole of the formula as it's written. A relative one has the largest as 100, and is null where symmetry forbids the line. Only the main shares of the kinetic energy are given.", "The values leave out spin–orbit coupling.", "The remaining notes are on the crystal's structure and ground state.", "With spin–orbit coupling a gap in r²SCAN is usually too narrow, so it needn't be nearer the real one than the gap without."], "caution": "Some of these results are doubtful; see the notes after them.", "structure": {"cell": {"a": 5.894, "b": 6.939, "c": 6.992, "alpha": 106.97, "beta": 108.67, "gamma": 102.01}, "sites": [["Pb", "2i", 0.1634, 0.1181, 0.3257], ["Bi", "2i", 0.3863, 0.7293, 0.9464], ["P", "2i", 0.186, 0.6581, 0.3615], ["O", "2i", 0.0211, 0.2384, 0.6394], ["O", "2i", 0.0619, 0.42, 0.2024], ["O", "2i", 0.2604, 0.9941, 0.9619], ["O", "2i", 0.3414, 0.6695, 0.5912], ["O", "2i", 0.3737, 0.781, 0.2907]], "relaxed_in": "r²SCAN", "starting_structure": "a calculated one from the Materials Project"}, "values": {"infrared_active_lines": 21, "strongest_line_cm-1": 956, "its_intensity_km_per_mol": 1474, "total_intensity_km_per_mol": 7397, "highest_polar_longitudinal_frequency_cm-1": 1080, "lines": [{"frequency_cm-1": 48, "symmetry": "Ag", "relative_intensity": null, "raman_active": true, "kinetic_energy": "Pb 84%"}, {"frequency_cm-1": 64, "symmetry": "Ag", "relative_intensity": null, "raman_active": true, "kinetic_energy": "Pb 63%, Bi 27%"}, {"frequency_cm-1": 64, "symmetry": "Au", "relative_intensity": 4, "raman_active": false, "kinetic_energy": "Pb 59%, Bi 27%"}, {"frequency_cm-1": 71, "symmetry": "Au", "relative_intensity": 1, "raman_active": false, "kinetic_energy": "Bi 50%, Pb 44%"}, {"frequency_cm-1": 78, "symmetry": "Ag", "relative_intensity": null, "raman_active": true, "kinetic_energy": "Pb 86%"}, {"frequency_cm-1": 83, "symmetry": "Ag", "relative_intensity": null, "raman_active": true, "kinetic_energy": "Bi 64%, Pb 24%"}, {"frequency_cm-1": 91, "symmetry": "Ag", "relative_intensity": null, "raman_active": true, "kinetic_energy": "Bi 70%, O 16%"}, {"frequency_cm-1": 95, "symmetry": "Au", "relative_intensity": 15, "raman_active": false, "kinetic_energy": "Pb 54%, O 26%"}, {"frequency_cm-1": 101, "symmetry": "Ag", "relative_intensity": null, "raman_active": true, "kinetic_energy": "O 58%"}, {"frequency_cm-1": 114, "symmetry": "Au", "relative_intensity": 7, "raman_active": false, "kinetic_energy": "O 67%"}, {"frequency_cm-1": 123, "symmetry": "Ag", "relative_intensity": null, "raman_active": true, "kinetic_energy": "O 80%", "motion": "turns PO₄ groups"}, {"frequency_cm-1": 124, "symmetry": "Au", "relative_intensity": 16, "raman_active": false, "kinetic_energy": "O 58%, Bi 20%"}, {"frequency_cm-1": 139, "symmetry": "Au", "relative_intensity": 10, "raman_active": false, "kinetic_energy": "O 88%", "motion": "turns PO₄ groups"}, {"frequency_cm-1": 145, "symmetry": "Ag", "relative_intensity": null, "raman_active": true, "kinetic_energy": "O 74%, P 22%", "motion": "shifts PO₄ groups"}, {"frequency_cm-1": 149, "symmetry": "Au", "relative_intensity": 31, "raman_active": false, "kinetic_energy": "O 56%, Bi 24%, P 18%", "motion": "shifts PO₄ groups"}, {"frequency_cm-1": 154, "symmetry": "Ag", "relative_intensity": null, "raman_active": true, "kinetic_energy": "O 50%, Bi 40%"}, {"frequency_cm-1": 168, "symmetry": "Ag", "relative_intensity": null, "raman_active": true, "kinetic_energy": "O 66%, Bi 23%"}, {"frequency_cm-1": 178, "symmetry": "Ag", "relative_intensity": null, "raman_active": true, "kinetic_energy": "O 61%, Bi 24%"}, {"frequency_cm-1": 186, "symmetry": "Au", "relative_intensity": 13, "raman_active": false, "kinetic_energy": "O 85%", "motion": "turns PO₄ groups"}, {"frequency_cm-1": 208, "symmetry": "Au", "relative_intensity": 12, "raman_active": false, "kinetic_energy": "O 91%", "motion": "turns PO₄ groups"}, {"frequency_cm-1": 224, "symmetry": "Ag", "relative_intensity": null, "raman_active": true, "kinetic_energy": "O 85%", "motion": "turns PO₄ groups"}, {"frequency_cm-1": 238, "symmetry": "Ag", "relative_intensity": null, "raman_active": true, "kinetic_energy": "O 97%"}, {"frequency_cm-1": 259, "symmetry": "Au", "relative_intensity": 18, "raman_active": false, "kinetic_energy": "O 93%"}, {"frequency_cm-1": 352, "symmetry": "Au", "relative_intensity": 34, "raman_active": false, "kinetic_energy": "O 95%", "motion": "stretches Bi–O"}, {"frequency_cm-1": 386, "symmetry": "Ag", "relative_intensity": null, "raman_active": true, "kinetic_energy": "O 99%", "motion": "bends PO₄ groups"}, {"frequency_cm-1": 398, "symmetry": "Au", "relative_intensity": 6, "raman_active": false, "kinetic_energy": "O 98%", "motion": "bends PO₄ groups"}, {"frequency_cm-1": 402, "symmetry": "Ag", "relative_intensity": null, "raman_active": true, "kinetic_energy": "O 99%", "motion": "bends PO₄ groups"}, {"frequency_cm-1": 429, "symmetry": "Au", "relative_intensity": 7, "raman_active": false, "kinetic_energy": "O 98%", "motion": "bends PO₄ groups"}, {"frequency_cm-1": 437, "symmetry": "Ag", "relative_intensity": null, "raman_active": true, "kinetic_energy": "O 98%", "motion": "stretches Bi–O"}, {"frequency_cm-1": 503, "symmetry": "Au", "relative_intensity": 20, "raman_active": false, "kinetic_energy": "O 91%", "motion": "stretches Bi–O"}, {"frequency_cm-1": 521, "symmetry": "Ag", "relative_intensity": null, "raman_active": true, "kinetic_energy": "O 96%", "motion": "stretches Bi–O"}, {"frequency_cm-1": 527, "symmetry": "Au", "relative_intensity": 6, "raman_active": false, "kinetic_energy": "O 74%, P 25%", "motion": "bends PO₄ groups"}, {"frequency_cm-1": 542, "symmetry": "Ag", "relative_intensity": null, "raman_active": true, "kinetic_energy": "O 78%, P 22%", "motion": "bends PO₄ groups"}, {"frequency_cm-1": 543, "symmetry": "Au", "relative_intensity": 20, "raman_active": false, "kinetic_energy": "O 73%, P 26%", "motion": "bends PO₄ groups"}, {"frequency_cm-1": 550, "symmetry": "Ag", "relative_intensity": null, "raman_active": true, "kinetic_energy": "O 73%, P 26%", "motion": "bends PO₄ groups"}, {"frequency_cm-1": 567, "symmetry": "Au", "relative_intensity": 12, "raman_active": false, "kinetic_energy": "O 75%, P 25%", "motion": "bends PO₄ groups"}, {"frequency_cm-1": 584, "symmetry": "Ag", "relative_intensity": null, "raman_active": true, "kinetic_energy": "O 77%, P 23%", "motion": "bends PO₄ groups"}, {"frequency_cm-1": 935, "symmetry": "Au", "relative_intensity": 15, "raman_active": false, "kinetic_energy": "O 92%", "motion": "stretches P–O"}, {"frequency_cm-1": 939, "symmetry": "Ag", "relative_intensity": null, "raman_active": true, "kinetic_energy": "O 92%", "motion": "stretches P–O"}, {"frequency_cm-1": 956, "symmetry": "Au", "relative_intensity": 100, "raman_active": false, "kinetic_energy": "O 60%, P 40%", "motion": "stretches P–O antisymmetrically"}, {"frequency_cm-1": 958, "symmetry": "Ag", "relative_intensity": null, "raman_active": true, "kinetic_energy": "O 55%, P 44%", "motion": "stretches P–O antisymmetrically"}, {"frequency_cm-1": 982, "symmetry": "Ag", "relative_intensity": null, "raman_active": true, "kinetic_energy": "O 62%, P 38%", "motion": "stretches P–O antisymmetrically"}, {"frequency_cm-1": 991, "symmetry": "Au", "relative_intensity": 87, "raman_active": false, "kinetic_energy": "O 59%, P 41%", "motion": "stretches P–O antisymmetrically"}, {"frequency_cm-1": 1015, "symmetry": "Ag", "relative_intensity": null, "raman_active": true, "kinetic_energy": "O 57%, P 43%", "motion": "stretches P–O antisymmetrically"}, {"frequency_cm-1": 1018, "symmetry": "Au", "relative_intensity": 67, "raman_active": false, "kinetic_energy": "O 59%, P 41%", "motion": "stretches P–O antisymmetrically"}]}, "ground_state": {"method": "r²SCAN", "program": "dft", "energy_above_hull_meV_per_atom": 0, "magnetic_order": "none"}, "notes_on_the_results": {"notes": ["The second strongest line, at 991 cm⁻¹, is 87% as strong as the strongest, so a small error could make them change places.", "The Born charges, as means over directions and each element's atoms, are 3.34 for Pb, 4.06 for Bi, 3.95 for P and −2.27 for O. A line's dipole needn't follow from the mean Born charges, since their principal values run from 2.96 to 4.82 for Bi and from −3.84 to −1.16 for O.", "The remaining notes are on the crystal's structure and ground state.", "Without spin–orbit coupling, a wide gap in r²SCAN of an oxide of Bi is typically within about 10% of the measured edge of absorption."]}, "run_times": {"this_property": ["r²SCAN DFPT Γ-point phonons, permittivity and Born charges with their ground state (16 atoms, 48 k-points, further k-points of its own for the field's response): 1.7 min on 16 vCPUs (AMD EPYC)."]}}